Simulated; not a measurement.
{"material": "amorphous Ti₀.₉Ga₀.₁O₁.₉₅ on 4H-SiC", "family": "amorphous insulators on GaN and silicon carbide", "design": {"channel": "4H-SiC", "host": "Ti", "guest": "Ga", "share": 0.1, "nitrogen": 0}, "what": "one periodic stack of amorphous Ti₀.₉Ga₀.₁O₁.₉₅ and 4H-SiC(0001), with two interfaces", "formula": "Ga4Ti31C120H24O80Si120", "method": "Quenched from the melt with the learned potential PET-MAD, and partly relaxed in r²SCAN with the channel's inner planes held. The barriers use this stack's line-up, HSE06 edges for the channel, and dielectric-dependent PBE0 edges for the vibrating glass. The channel is two mirrored halves, whose backs are capped with hydrogen and face each other across a gap.", "check_against_measurements": {"summary": "Barriers for holes were compared with 18 photoemission values from three groups, mostly of simple oxides on GaN. A change of insulator within one group's values was 0.63 eV off, against 1.03 eV for predicting no change, but among the metal oxides alone it was hardly better than predicting no change. Barriers for electrons failed the same check (1.6 eV off, no better than no change), and oxynitrides, the interface's own dipole and the other properties are unchecked.", "properties": {"barrier for holes": {"bar": "missed, with an error in a change of 0.63 eV, where 0.5 was allowed and predicting no change gives 1.03", "least_change_taken_as_resolved": "0.65 eV"}}, "failed": {"barrier for electrons": "an error in a change of 1.63 eV, against a bar of 0.50 and 1.60 for predicting no change"}}, "known_limit": "Against 12 measured cases on GaN and SiC, ten of this method's conduction edges were within about 0.8 eV, as often high as low. MgO's was about 3 eV too low, and that of an oxide of Al and Ti 1.5 eV too high. So a change in the barrier for electrons between insulators was no better than predicting none.", "caveats": ["By our own rule, a cell is partly crystallised if its cations' strongest Bragg peak is over half a perfect crystal's. Glassy ones have 0.15 to 0.4 of it, and some lie between.", "The hybrid's gaps of these glasses can miss those of real films by about 2 eV either way. Silica's is 9.9 eV against a measured 8.9 (Afanas'ev and Stesmans, 2000), and MgO's barriers on GaN are 2.3 eV for holes and 0.1 for electrons, against a measured 1.2 and 2.8 (Supardan and colleagues, 2019)."], "quench_ps": 14.1, "partly_crystallised": false, "strongest_bragg_peak_of_the_cations": 0.328, "barriers_ev": {"electrons": -0.37, "holes": 2.005}, "r2scan_gap_at_one_k_point_ev": 1.852, "largest_force_left_ev_angstrom": 0.655, "structure_from_learned_potential": {"lattice_angstrom": [[9.228, 5.328, 0.0], [-9.228, 5.328, 0.0], [0.0, 0.0, 45.155]], "sites_fractional": [["Si", 0.0014, 0.5073, 0.6064], ["Si", 0.1779, 0.8426, 0.608], ["Si", 0.0012, 0.0024, 0.6076], ["Si", 0.1667, 0.3391, 0.6078], ["Si", 0.3344, 0.6712, 0.6068], ["Si", 0.3453, 0.1773, 0.6091], ["Si", 0.5023, 0.5074, 0.6068], ["Si", 0.6708, 0.8412, 0.6058], ["Si", 0.5067, 0.0066, 0.6072], ["Si", 0.6717, 0.3433, 0.6075], ["Si", 0.8372, 0.6742, 0.6074], ["Si", 0.8384, 0.1721, 0.6064], ["C", 0.1691, 0.6722, 0.593], ["C", 0.3411, 0.0091, 0.5934], ["C", 0.171, 0.1717, 0.5955], ["C", 0.3334, 0.5031, 0.593], ["C", 0.5019, 0.8377, 0.5928], ["C", 0.5057, 0.3422, 0.593], ["C", 0.6699, 0.6727, 0.5932], ["C", 0.8383, 0.006, 0.592], ["C", 0.6717, 0.1743, 0.5936], ["C", 0.8356, 0.5073, 0.5928], ["C", 0.0064, 0.8385, 0.5939], ["C", 0.0026, 0.3393, 0.593], ["Si", 0.167, 0.6678, 0.5513], ["Si", 0.3347, 0.0018, 0.5516], ["Si", 0.1676, 0.1675, 0.5522], ["Si", 0.3329, 0.5001, 0.5513], ["Si", 0.5, 0.834, 0.5512], ["Si", 0.5009, 0.3346, 0.5514], ["Si", 0.6671, 0.6673, 0.5513], ["Si", 0.8343, 0.0009, 0.5508], ["Si", 0.6672, 0.1679, 0.5515], ["Si", 0.8333, 0.5012, 0.5512], ["Si", 0.0012, 0.8341, 0.5517], ["Si", 0.0005, 0.3343, 0.5512], ["C", 0.1667, 0.5, 0.5373], ["C", 0.3333, 0.8333, 0.5373], ["C", 0.1667, 1.0, 0.5373], ["C", 0.3333, 0.3333, 0.5373], ["C", 0.5, 0.6667, 0.5373], ["C", 0.5, 0.1667, 0.5373], ["C", 0.6667, 0.5, 0.5373], ["C", 0.8333, 0.8333, 0.5373], ["C", 0.6667, 1.0, 0.5373], ["C", 0.8333, 0.3333, 0.5373], ["C", 0.0, 0.6667, 0.5373], ["C", 0.0, 0.1667, 0.5373], ["Si", 0.1667, 0.5, 0.4954], ["Si", 0.3333, 0.8333, 0.4954], ["Si", 0.1667, 1.0, 0.4954], ["Si", 0.3333, 0.3333, 0.4954], ["Si", 0.5, 0.6667, 0.4954], ["Si", 0.5, 0.1667, 0.4954], ["Si", 0.6667, 0.5, 0.4954], ["Si", 0.8333, 0.8333, 0.4954], ["Si", 0.6667, 1.0, 0.4954], ["Si", 0.8333, 0.3333, 0.4954], ["Si", 0.0, 0.6667, 0.4954], ["Si", 0.0, 0.1667, 0.4954], ["C", 0.1667, 0.6667, 0.4814], ["C", 0.3333, 0.0, 0.4814], ["C", 0.1667, 0.1667, 0.4814], ["C", 0.3333, 0.5, 0.4814], ["C", 0.5, 0.8333, 0.4814], ["C", 0.5, 0.3333, 0.4814], ["C", 0.6667, 0.6667, 0.4814], ["C", 0.8333, 0.0, 0.4814], ["C", 0.6667, 0.1667, 0.4814], ["C", 0.8333, 0.5, 0.4814], ["C", 0.0, 0.8333, 0.4814], ["C", 0.0, 0.3333, 0.4814], ["Si", 0.1667, 0.6667, 0.4396], ["Si", 0.3333, 0.0, 0.4396], ["Si", 0.1667, 0.1667, 0.4396], ["Si", 0.3333, 0.5, 0.4396], ["Si", 0.5, 0.8333, 0.4396], ["Si", 0.5, 0.3333, 0.4396], ["Si", 0.6667, 0.6667, 0.4396], ["Si", 0.8333, 0.0, 0.4396], ["Si", 0.6667, 0.1667, 0.4396], ["Si", 0.8333, 0.5, 0.4396], ["Si", 0.0, 0.8333, 0.4396], ["Si", 0.0, 0.3333, 0.4396], ["C", 1.0, 0.5, 0.4258], ["C", 0.1667, 0.8333, 0.4258], ["C", 0.0, 0.0, 0.4258], ["C", 0.1667, 0.3333, 0.4258], ["C", 0.3333, 0.6667, 0.4258], ["C", 0.3333, 0.1667, 0.4258], ["C", 0.5, 0.5, 0.4258], ["C", 0.6667, 0.8333, 0.4258], ["C", 0.5, 1.0, 0.4258], ["C", 0.6667, 0.3333, 0.4258], ["C", 0.8333, 0.6667, 0.4258], ["C", 0.8333, 0.1667, 0.4258], ["Si", 1.0, 0.5, 0.3839], ["Si", 0.1667, 0.8333, 0.3839], ["Si", 0.0, 0.0, 0.3839], ["Si", 0.1667, 0.3333, 0.3839], ["Si", 0.3333, 0.6667, 0.3839], ["Si", 0.3333, 0.1667, 0.3839], ["Si", 0.5, 0.5, 0.3839], ["Si", 0.6667, 0.8333, 0.3839], ["Si", 0.5, 1.0, 0.3839], ["Si", 0.6667, 0.3333, 0.3839], ["Si", 0.8333, 0.6667, 0.3839], ["Si", 0.8333, 0.1667, 0.3839], ["C", 0.1667, 0.6667, 0.3699], ["C", 0.3333, 0.0, 0.3699], ["C", 0.1667, 0.1667, 0.3699], ["C", 0.3333, 0.5, 0.3699], ["C", 0.5, 0.8333, 0.3699], ["C", 0.5, 0.3333, 0.3699], ["C", 0.6667, 0.6667, 0.3699], ["C", 0.8333, 0.0, 0.3699], ["C", 0.6667, 0.1667, 0.3699], ["C", 0.8333, 0.5, 0.3699], ["C", 0.0, 0.8333, 0.3699], ["C", 0.0, 0.3333, 0.3699], ["H", 0.1667, 0.6667, 0.3462], ["H", 0.3333, 0.0, 0.3462], ["H", 0.1667, 0.1667, 0.3462], ["H", 0.3333, 0.5, 0.3462], ["H", 0.5, 0.8333, 0.3462], ["H", 0.5, 0.3333, 0.3462], ["H", 0.6667, 0.6667, 0.3462], ["H", 0.8333, 0.0, 0.3462], ["H", 0.6667, 0.1667, 0.3462], ["H", 0.8333, 0.5, 0.3462], ["H", 0.0, 0.8333, 0.3462], ["H", 0.0, 0.3333, 0.3462], ["Si", 0.9935, 0.5025, 0.9998], ["Si", 0.1634, 0.8328, 0.0001], ["Si", 0.9985, 0.0033, 0.9989], ["Si", 0.1632, 0.3317, 0.0007], ["Si", 0.3217, 0.6611, 0.9991], ["Si", 0.3287, 0.1657, 0.0008], ["Si", 0.4941, 0.5015, 0.0001], ["Si", 0.6629, 0.8309, 0.9996], ["Si", 0.4959, 0.0018, 0.0008], ["Si", 0.6632, 0.3326, 0.0], ["Si", 0.8242, 0.6641, 0.0008], ["Si", 0.8241, 0.1651, 0.9982], ["C", 0.1611, 0.6656, 0.0145], ["C", 0.3295, 0.0003, 0.0143], ["C", 0.1631, 0.1662, 0.0147], ["C", 0.3283, 0.4995, 0.0141], ["C", 0.4937, 0.8308, 0.0122], ["C", 0.4965, 0.3343, 0.013], ["C", 0.6603, 0.6655, 0.0149], ["C", 0.8298, 0.0007, 0.0124], ["C", 0.6627, 0.167, 0.0145], ["C", 0.8277, 0.4992, 0.0144], ["C", 0.9945, 0.8335, 0.0128], ["C", 0.9943, 0.3326, 0.0121], ["Si", 0.1658, 0.6663, 0.0558], ["Si", 0.3328, 0.0001, 0.0559], ["Si", 0.1659, 0.1663, 0.056], ["Si", 0.3326, 0.5002, 0.0558], ["Si", 0.4987, 0.8326, 0.0551], ["Si", 0.4997, 0.3337, 0.0555], ["Si", 0.6655, 0.6664, 0.0561], ["Si", 0.8329, 0.0004, 0.055], ["Si", 0.6664, 0.167, 0.0559], ["Si", 0.8325, 0.4998, 0.0559], ["Si", 0.999, 0.8335, 0.0552], ["Si", 0.9987, 0.3331, 0.055], ["C", 0.1667, 0.5, 0.0696], ["C", 0.3333, 0.8333, 0.0696], ["C", 0.1667, 1.0, 0.0696], ["C", 0.3333, 0.3333, 0.0696], ["C", 0.5, 0.6667, 0.0696], ["C", 0.5, 0.1667, 0.0696], ["C", 0.6667, 0.5, 0.0696], ["C", 0.8333, 0.8333, 0.0696], ["C", 0.6667, 1.0, 0.0696], ["C", 0.8333, 0.3333, 0.0696], ["C", 0.0, 0.6667, 0.0696], ["C", 0.0, 0.1667, 0.0696], ["Si", 0.1667, 0.5, 0.1115], ["Si", 0.3333, 0.8333, 0.1115], ["Si", 0.1667, 1.0, 0.1115], ["Si", 0.3333, 0.3333, 0.1115], ["Si", 0.5, 0.6667, 0.1115], ["Si", 0.5, 0.1667, 0.1115], ["Si", 0.6667, 0.5, 0.1115], ["Si", 0.8333, 0.8333, 0.1115], ["Si", 0.6667, 1.0, 0.1115], ["Si", 0.8333, 0.3333, 0.1115], ["Si", 0.0, 0.6667, 0.1115], ["Si", 0.0, 0.1667, 0.1115], ["C", 0.1667, 0.6667, 0.1255], ["C", 0.3333, 0.0, 0.1255], ["C", 0.1667, 0.1667, 0.1255], ["C", 0.3333, 0.5, 0.1255], ["C", 0.5, 0.8333, 0.1255], ["C", 0.5, 0.3333, 0.1255], ["C", 0.6667, 0.6667, 0.1255], ["C", 0.8333, 0.0, 0.1255], ["C", 0.6667, 0.1667, 0.1255], ["C", 0.8333, 0.5, 0.1255], ["C", 0.0, 0.8333, 0.1255], ["C", 0.0, 0.3333, 0.1255], ["Si", 0.1667, 0.6667, 0.1673], ["Si", 0.3333, 0.0, 0.1673], ["Si", 0.1667, 0.1667, 0.1673], ["Si", 0.3333, 0.5, 0.1673], ["Si", 0.5, 0.8333, 0.1673], ["Si", 0.5, 0.3333, 0.1673], ["Si", 0.6667, 0.6667, 0.1673], ["Si", 0.8333, 0.0, 0.1673], ["Si", 0.6667, 0.1667, 0.1673], ["Si", 0.8333, 0.5, 0.1673], ["Si", 0.0, 0.8333, 0.1673], ["Si", 0.0, 0.3333, 0.1673], ["C", 1.0, 0.5, 0.1811], ["C", 0.1667, 0.8333, 0.1811], ["C", 0.0, 0.0, 0.1811], ["C", 0.1667, 0.3333, 0.1811], ["C", 0.3333, 0.6667, 0.1811], ["C", 0.3333, 0.1667, 0.1811], ["C", 0.5, 0.5, 0.1811], ["C", 0.6667, 0.8333, 0.1811], ["C", 0.5, 1.0, 0.1811], ["C", 0.6667, 0.3333, 0.1811], ["C", 0.8333, 0.6667, 0.1811], ["C", 0.8333, 0.1667, 0.1811], ["Si", 1.0, 0.5, 0.223], ["Si", 0.1667, 0.8333, 0.223], ["Si", 0.0, 0.0, 0.223], ["Si", 0.1667, 0.3333, 0.223], ["Si", 0.3333, 0.6667, 0.223], ["Si", 0.3333, 0.1667, 0.223], ["Si", 0.5, 0.5, 0.223], ["Si", 0.6667, 0.8333, 0.223], ["Si", 0.5, 1.0, 0.223], ["Si", 0.6667, 0.3333, 0.223], ["Si", 0.8333, 0.6667, 0.223], ["Si", 0.8333, 0.1667, 0.223], ["C", 0.1667, 0.6667, 0.237], ["C", 0.3333, 0.0, 0.237], ["C", 0.1667, 0.1667, 0.237], ["C", 0.3333, 0.5, 0.237], ["C", 0.5, 0.8333, 0.237], ["C", 0.5, 0.3333, 0.237], ["C", 0.6667, 0.6667, 0.237], ["C", 0.8333, 0.0, 0.237], ["C", 0.6667, 0.1667, 0.237], ["C", 0.8333, 0.5, 0.237], ["C", 0.0, 0.8333, 0.237], ["C", 0.0, 0.3333, 0.237], ["H", 0.1667, 0.6667, 0.2607], ["H", 0.3333, 0.0, 0.2607], ["H", 0.1667, 0.1667, 0.2607], ["H", 0.3333, 0.5, 0.2607], ["H", 0.5, 0.8333, 0.2607], ["H", 0.5, 0.3333, 0.2607], ["H", 0.6667, 0.6667, 0.2607], ["H", 0.8333, 0.0, 0.2607], ["H", 0.6667, 0.1667, 0.2607], ["H", 0.8333, 0.5, 0.2607], ["H", 0.0, 0.8333, 0.2607], ["H", 0.0, 0.3333, 0.2607], ["O", 0.1116, 0.6161, 0.7484], ["O", 0.2049, 0.7661, 0.6993], ["O", 0.9726, 0.3786, 0.6936], ["Ti", 0.5597, 0.7469, 0.7152], ["Ga", 0.5212, 0.8635, 0.8424], ["Ti", 0.1807, 0.1381, 0.939], ["O", 0.7013, 0.4574, 0.8278], ["O", 0.9919, 0.309, 0.7554], ["Ti", 0.3454, 0.8893, 0.6739], ["O", 0.9853, 0.5073, 0.6423], ["O", 0.2813, 0.1846, 0.7422], ["O", 0.4887, 0.1386, 0.9127], ["Ti", 0.189, 0.1373, 0.8358], ["Ti", 0.3451, 0.0161, 0.8908], ["O", 0.8566, 0.8255, 0.8059], ["O", 0.2887, 0.6334, 0.9631], ["O", 0.7323, 0.103, 0.7504], ["Ti", 0.6402, 0.1375, 0.9382], ["O", 0.2642, 0.309, 0.9157], ["O", 0.3194, 0.1633, 0.9642], ["O", 0.152, 0.9842, 0.9106], ["O", 0.8023, 0.3418, 0.916], ["O", 0.4903, 0.516, 0.643], ["O", 0.6825, 0.5396, 0.9167], ["Ti", 0.3442, 0.5136, 0.6647], ["O", 0.3188, 0.3747, 0.6937], ["O", 0.9834, 0.5204, 0.9638], ["Ga", 0.782, 0.9857, 0.8947], ["Ti", 0.8783, 0.8361, 0.6697], ["Ti", 0.0601, 0.722, 0.7244], ["O", 0.6805, 0.3593, 0.6441], ["O", 0.9832, 0.988, 0.6439], ["O", 0.5788, 0.4323, 0.7667], ["O", 0.1603, 0.3515, 0.645], ["O", 0.1751, 0.3262, 0.9644], ["O", 0.7958, 0.1582, 0.9621], ["Ti", 0.2836, 0.4659, 0.9344], ["Ti", 0.5168, 0.2371, 0.676], ["Ti", 0.856, 0.4376, 0.6729], ["O", 0.7447, 0.0128, 0.7989], ["O", 0.9781, 0.6669, 0.9198], ["O", 0.0201, 0.0281, 0.9626], ["Ti", 0.8131, 0.2523, 0.7235], ["O", 0.3698, 0.2299, 0.8043], ["Ga", 0.1458, 0.6757, 0.9423], ["O", 0.8163, 0.8417, 0.9098], ["O", 0.7094, 0.923, 0.8558], ["O", 0.8773, 0.6778, 0.7531], ["O", 0.792, 0.6425, 0.9649], ["O", 0.0129, 0.1385, 0.8063], ["O", 0.2358, 0.3281, 0.8459], ["O", 0.5869, 0.5921, 0.7259], ["Ti", 0.9586, 0.3639, 0.8949], ["O", 0.8241, 0.1049, 0.696], ["O", 0.0116, 0.8668, 0.6994], ["O", 0.4614, 0.8507, 0.8061], ["Ti", 0.7236, 0.5166, 0.7358], ["O", 0.6851, 0.8593, 0.6415], ["O", 0.2864, 0.8036, 0.9127], ["O", 0.8742, 0.5754, 0.7003], ["O", 0.9292, 0.7207, 0.8648], ["O", 0.7744, 0.3789, 0.7423], ["Ti", 0.4365, 0.7928, 0.8995], ["O", 0.4468, 0.9393, 0.8698], ["Ti", 0.9695, 0.8141, 0.8995], ["O", 0.2101, 0.8572, 0.6434], ["Ti", 0.888, 0.5652, 0.8406], ["Ti", 0.8005, 0.4999, 0.9373], ["O", 0.5248, 0.9036, 0.6928], ["O", 0.8441, 0.1692, 0.6428], ["O", 0.1388, 0.8967, 0.7511], ["O", 0.0809, 0.1484, 0.6954], ["Ti", 0.1577, 0.4876, 0.7648], ["Ti", 0.3024, 0.0772, 0.774], ["O", 0.5067, 0.0224, 0.9646], ["O", 0.6707, 0.3319, 0.9633], ["O", 0.8383, 0.6866, 0.6439], ["O", 0.1547, 0.9802, 0.8036], ["Ti", 0.9046, 0.123, 0.772], ["O", 0.3028, 0.4669, 0.7504], ["O", 0.0114, 0.0165, 0.8549], ["O", 0.9942, 0.6626, 0.8082], ["O", 0.7334, 0.836, 0.6926], ["O", 0.4779, 0.5371, 0.8166], ["O", 0.1722, 0.8314, 0.9647], ["O", 0.9574, 0.0168, 0.7497], ["O", 0.4659, 0.6451, 0.9178], ["Ti", 0.5384, 0.412, 0.8052], ["O", 0.948, 0.452, 0.8608], ["O", 0.3811, 0.201, 0.6442], ["O", 0.3986, 0.6805, 0.8618], ["O", 0.487, 0.5142, 0.9633], ["O", 0.3298, 0.6641, 0.6428], ["Ti", 0.4011, 0.3955, 0.7279], ["O", 0.3855, 0.0579, 0.6908], ["Ti", 0.6337, 0.6619, 0.9386], ["Ti", 0.5645, 0.9576, 0.7747], ["Ti", 0.8664, 0.9743, 0.8267], ["O", 0.6657, 0.8117, 0.9637], ["O", 0.4498, 0.0472, 0.7696], ["Ti", 0.0958, 0.0428, 0.7225], ["O", 0.1997, 0.5147, 0.8046], ["O", 0.9144, 0.1786, 0.8932], ["O", 0.5223, 0.008, 0.6436], ["O", 0.6157, 0.9615, 0.9141], ["O", 0.547, 0.3587, 0.7064], ["O", 0.1384, 0.4878, 0.9152], ["O", 0.5288, 0.8135, 0.75], ["Ga", 0.9984, 0.2349, 0.673], ["Ti", 0.994, 0.8037, 0.7861], ["O", 0.3032, 0.1039, 0.8608], ["Ti", 0.3162, 0.514, 0.834], ["Ti", 0.683, 0.992, 0.6699], ["O", 0.3945, 0.6346, 0.6958], ["O", 0.6992, 0.2516, 0.6897]]}, "structure_after_r2scan": {"lattice_angstrom": [[9.228, 5.328, 0.0], [-9.228, 5.328, 0.0], [0.0, 0.0, 45.155]], "sites_fractional": [["Si", 0.0016, 0.5014, 0.6063], ["Si", 0.175, 0.8361, 0.6071], ["Si", 0.0026, 0.0027, 0.6074], ["Si", 0.1662, 0.3329, 0.6065], ["Si", 0.3345, 0.6675, 0.6072], ["Si", 0.3436, 0.1699, 0.6084], ["Si", 0.5031, 0.5037, 0.6066], ["Si", 0.671, 0.8379, 0.606], ["Si", 0.5045, 0.0025, 0.6064], ["Si", 0.6714, 0.3354, 0.6078], ["Si", 0.8371, 0.6729, 0.6075], ["Si", 0.8372, 0.1693, 0.606], ["C", 0.1684, 0.667, 0.593], ["C", 0.3385, 0.0033, 0.5928], ["C", 0.1724, 0.1684, 0.5946], ["C", 0.3338, 0.5001, 0.5932], ["C", 0.5015, 0.8342, 0.5931], ["C", 0.5058, 0.3377, 0.5937], ["C", 0.6695, 0.6698, 0.5931], ["C", 0.8377, 0.0034, 0.5922], ["C", 0.6702, 0.1692, 0.5929], ["C", 0.8353, 0.5037, 0.5938], ["C", 0.006, 0.8371, 0.594], ["C", 0.0026, 0.3353, 0.5925], ["Si", 0.1668, 0.6665, 0.5512], ["Si", 0.3342, 0.0007, 0.5513], ["Si", 0.1678, 0.1666, 0.5518], ["Si", 0.3329, 0.4998, 0.5513], ["Si", 0.4999, 0.8333, 0.5512], ["Si", 0.5012, 0.3339, 0.5516], ["Si", 0.6671, 0.667, 0.5513], ["Si", 0.8341, 0.0006, 0.5509], ["Si", 0.667, 0.167, 0.5512], ["Si", 0.8332, 0.5007, 0.5515], ["Si", 0.0012, 0.8341, 0.5517], ["Si", 0.0005, 0.3336, 0.5509], ["C", 0.1667, 0.5, 0.5373], ["C", 0.3333, 0.8333, 0.5373], ["C", 0.1667, 1.0, 0.5373], ["C", 0.3333, 0.3333, 0.5373], ["C", 0.5, 0.6667, 0.5373], ["C", 0.5, 0.1667, 0.5373], ["C", 0.6667, 0.5, 0.5373], ["C", 0.8333, 0.8333, 0.5373], ["C", 0.6667, 1.0, 0.5373], ["C", 0.8333, 0.3333, 0.5373], ["C", 0.0, 0.6667, 0.5373], ["C", 0.0, 0.1667, 0.5373], ["Si", 0.1667, 0.5, 0.4954], ["Si", 0.3333, 0.8333, 0.4954], ["Si", 0.1667, 1.0, 0.4954], ["Si", 0.3333, 0.3333, 0.4954], ["Si", 0.5, 0.6667, 0.4954], ["Si", 0.5, 0.1667, 0.4954], ["Si", 0.6667, 0.5, 0.4954], ["Si", 0.8333, 0.8333, 0.4954], ["Si", 0.6667, 1.0, 0.4954], ["Si", 0.8333, 0.3333, 0.4954], ["Si", 0.0, 0.6667, 0.4954], ["Si", 0.0, 0.1667, 0.4954], ["C", 0.1667, 0.6667, 0.4814], ["C", 0.3333, 0.0, 0.4814], ["C", 0.1667, 0.1667, 0.4814], ["C", 0.3333, 0.5, 0.4814], ["C", 0.5, 0.8333, 0.4814], ["C", 0.5, 0.3333, 0.4814], ["C", 0.6667, 0.6667, 0.4814], ["C", 0.8333, 0.0, 0.4814], ["C", 0.6667, 0.1667, 0.4814], ["C", 0.8333, 0.5, 0.4814], ["C", 0.0, 0.8333, 0.4814], ["C", 0.0, 0.3333, 0.4814], ["Si", 0.1667, 0.6667, 0.4396], ["Si", 0.3333, 0.0, 0.4396], ["Si", 0.1667, 0.1667, 0.4396], ["Si", 0.3333, 0.5, 0.4396], ["Si", 0.5, 0.8333, 0.4396], ["Si", 0.5, 0.3333, 0.4396], ["Si", 0.6667, 0.6667, 0.4396], ["Si", 0.8333, 0.0, 0.4396], ["Si", 0.6667, 0.1667, 0.4396], ["Si", 0.8333, 0.5, 0.4396], ["Si", 0.0, 0.8333, 0.4396], ["Si", 0.0, 0.3333, 0.4396], ["C", 1.0, 0.5, 0.4258], ["C", 0.1667, 0.8333, 0.4258], ["C", 0.0, 0.0, 0.4258], ["C", 0.1667, 0.3333, 0.4258], ["C", 0.3333, 0.6667, 0.4258], ["C", 0.3333, 0.1667, 0.4258], ["C", 0.5, 0.5, 0.4258], ["C", 0.6667, 0.8333, 0.4258], ["C", 0.5, 1.0, 0.4258], ["C", 0.6667, 0.3333, 0.4258], ["C", 0.8333, 0.6667, 0.4258], ["C", 0.8333, 0.1667, 0.4258], ["Si", 1.0, 0.5, 0.3839], ["Si", 0.1667, 0.8333, 0.3839], ["Si", 0.0, 0.0, 0.3839], ["Si", 0.1667, 0.3333, 0.3839], ["Si", 0.3333, 0.6667, 0.3839], ["Si", 0.3333, 0.1667, 0.3839], ["Si", 0.5, 0.5, 0.3839], ["Si", 0.6667, 0.8333, 0.3839], ["Si", 0.5, 1.0, 0.3839], ["Si", 0.6667, 0.3333, 0.3839], ["Si", 0.8333, 0.6667, 0.3839], ["Si", 0.8333, 0.1667, 0.3839], ["C", 0.1667, 0.6667, 0.3699], ["C", 0.3333, 0.0, 0.3699], ["C", 0.1667, 0.1667, 0.3699], ["C", 0.3333, 0.5, 0.3699], ["C", 0.5, 0.8333, 0.3699], ["C", 0.5, 0.3333, 0.3699], ["C", 0.6667, 0.6667, 0.3699], ["C", 0.8333, 0.0, 0.3699], ["C", 0.6667, 0.1667, 0.3699], ["C", 0.8333, 0.5, 0.3699], ["C", 0.0, 0.8333, 0.3699], ["C", 0.0, 0.3333, 0.3699], ["H", 0.1667, 0.6667, 0.3462], ["H", 0.3333, 0.0, 0.3462], ["H", 0.1667, 0.1667, 0.3462], ["H", 0.3333, 0.5, 0.3462], ["H", 0.5, 0.8333, 0.3462], ["H", 0.5, 0.3333, 0.3462], ["H", 0.6667, 0.6667, 0.3462], ["H", 0.8333, 0.0, 0.3462], ["H", 0.6667, 0.1667, 0.3462], ["H", 0.8333, 0.5, 0.3462], ["H", 0.0, 0.8333, 0.3462], ["H", 0.0, 0.3333, 0.3462], ["Si", 0.9968, 0.5036, 0.9996], ["Si", 0.1647, 0.8354, 0.0002], ["Si", 0.0003, 0.0012, 0.9989], ["Si", 0.1642, 0.3338, 0.0008], ["Si", 0.3243, 0.6641, 0.9983], ["Si", 0.331, 0.1643, 0.0011], ["Si", 0.495, 0.4972, 0.0017], ["Si", 0.6628, 0.8266, 0.9988], ["Si", 0.498, 0.0013, 0.0006], ["Si", 0.6647, 0.332, 0.0009], ["Si", 0.8259, 0.6623, 0.0007], ["Si", 0.826, 0.1643, 0.9981], ["C", 0.163, 0.6676, 0.0141], ["C", 0.3312, 0.9991, 0.0147], ["C", 0.1648, 0.1668, 0.0141], ["C", 0.3301, 0.5009, 0.0139], ["C", 0.4966, 0.8311, 0.012], ["C", 0.4977, 0.3314, 0.014], ["C", 0.6622, 0.6638, 0.015], ["C", 0.8306, 0.9985, 0.0116], ["C", 0.6646, 0.1664, 0.0147], ["C", 0.8299, 0.4985, 0.0143], ["C", 0.9954, 0.8322, 0.0131], ["C", 0.9951, 0.3328, 0.0123], ["Si", 0.1662, 0.6668, 0.0556], ["Si", 0.3331, 0.9996, 0.056], ["Si", 0.1662, 0.1664, 0.0558], ["Si", 0.3328, 0.5007, 0.0557], ["Si", 0.4992, 0.8325, 0.0549], ["Si", 0.4997, 0.3328, 0.056], ["Si", 0.6659, 0.6663, 0.0562], ["Si", 0.8329, 0.9997, 0.0548], ["Si", 0.6667, 0.1668, 0.056], ["Si", 0.8329, 0.4996, 0.0559], ["Si", 0.9989, 0.833, 0.0554], ["Si", 0.9985, 0.3331, 0.0551], ["C", 0.1667, 0.5, 0.0696], ["C", 0.3333, 0.8333, 0.0696], ["C", 0.1667, 1.0, 0.0696], ["C", 0.3333, 0.3333, 0.0696], ["C", 0.5, 0.6667, 0.0696], ["C", 0.5, 0.1667, 0.0696], ["C", 0.6667, 0.5, 0.0696], ["C", 0.8333, 0.8333, 0.0696], ["C", 0.6667, 1.0, 0.0696], ["C", 0.8333, 0.3333, 0.0696], ["C", 0.0, 0.6667, 0.0696], ["C", 0.0, 0.1667, 0.0696], ["Si", 0.1667, 0.5, 0.1115], ["Si", 0.3333, 0.8333, 0.1115], ["Si", 0.1667, 1.0, 0.1115], ["Si", 0.3333, 0.3333, 0.1115], ["Si", 0.5, 0.6667, 0.1115], ["Si", 0.5, 0.1667, 0.1115], ["Si", 0.6667, 0.5, 0.1115], ["Si", 0.8333, 0.8333, 0.1115], ["Si", 0.6667, 1.0, 0.1115], ["Si", 0.8333, 0.3333, 0.1115], ["Si", 0.0, 0.6667, 0.1115], ["Si", 0.0, 0.1667, 0.1115], ["C", 0.1667, 0.6667, 0.1255], ["C", 0.3333, 0.0, 0.1255], ["C", 0.1667, 0.1667, 0.1255], ["C", 0.3333, 0.5, 0.1255], ["C", 0.5, 0.8333, 0.1255], ["C", 0.5, 0.3333, 0.1255], ["C", 0.6667, 0.6667, 0.1255], ["C", 0.8333, 0.0, 0.1255], ["C", 0.6667, 0.1667, 0.1255], ["C", 0.8333, 0.5, 0.1255], ["C", 0.0, 0.8333, 0.1255], ["C", 0.0, 0.3333, 0.1255], ["Si", 0.1667, 0.6667, 0.1673], ["Si", 0.3333, 0.0, 0.1673], ["Si", 0.1667, 0.1667, 0.1673], ["Si", 0.3333, 0.5, 0.1673], ["Si", 0.5, 0.8333, 0.1673], ["Si", 0.5, 0.3333, 0.1673], ["Si", 0.6667, 0.6667, 0.1673], ["Si", 0.8333, 0.0, 0.1673], ["Si", 0.6667, 0.1667, 0.1673], ["Si", 0.8333, 0.5, 0.1673], ["Si", 0.0, 0.8333, 0.1673], ["Si", 0.0, 0.3333, 0.1673], ["C", 1.0, 0.5, 0.1811], ["C", 0.1667, 0.8333, 0.1811], ["C", 0.0, 0.0, 0.1811], ["C", 0.1667, 0.3333, 0.1811], ["C", 0.3333, 0.6667, 0.1811], ["C", 0.3333, 0.1667, 0.1811], ["C", 0.5, 0.5, 0.1811], ["C", 0.6667, 0.8333, 0.1811], ["C", 0.5, 1.0, 0.1811], ["C", 0.6667, 0.3333, 0.1811], ["C", 0.8333, 0.6667, 0.1811], ["C", 0.8333, 0.1667, 0.1811], ["Si", 1.0, 0.5, 0.223], ["Si", 0.1667, 0.8333, 0.223], ["Si", 0.0, 0.0, 0.223], ["Si", 0.1667, 0.3333, 0.223], ["Si", 0.3333, 0.6667, 0.223], ["Si", 0.3333, 0.1667, 0.223], ["Si", 0.5, 0.5, 0.223], ["Si", 0.6667, 0.8333, 0.223], ["Si", 0.5, 1.0, 0.223], ["Si", 0.6667, 0.3333, 0.223], ["Si", 0.8333, 0.6667, 0.223], ["Si", 0.8333, 0.1667, 0.223], ["C", 0.1667, 0.6667, 0.237], ["C", 0.3333, 0.0, 0.237], ["C", 0.1667, 0.1667, 0.237], ["C", 0.3333, 0.5, 0.237], ["C", 0.5, 0.8333, 0.237], ["C", 0.5, 0.3333, 0.237], ["C", 0.6667, 0.6667, 0.237], ["C", 0.8333, 0.0, 0.237], ["C", 0.6667, 0.1667, 0.237], ["C", 0.8333, 0.5, 0.237], ["C", 0.0, 0.8333, 0.237], ["C", 0.0, 0.3333, 0.237], ["H", 0.1667, 0.6667, 0.2607], ["H", 0.3333, 0.0, 0.2607], ["H", 0.1667, 0.1667, 0.2607], ["H", 0.3333, 0.5, 0.2607], ["H", 0.5, 0.8333, 0.2607], ["H", 0.5, 0.3333, 0.2607], ["H", 0.6667, 0.6667, 0.2607], ["H", 0.8333, 0.0, 0.2607], ["H", 0.6667, 0.1667, 0.2607], ["H", 0.8333, 0.5, 0.2607], ["H", 0.0, 0.8333, 0.2607], ["H", 0.0, 0.3333, 0.2607], ["O", 0.0988, 0.5526, 0.7442], ["O", 0.1839, 0.7084, 0.695], ["O", 0.9631, 0.3072, 0.693], ["Ti", 0.5401, 0.6903, 0.7132], ["Ga", 0.5209, 0.804, 0.8406], ["Ti", 0.1812, 0.0651, 0.9388], ["O", 0.6905, 0.3972, 0.8242], ["O", 0.9841, 0.2542, 0.7561], ["Ti", 0.3254, 0.8299, 0.6708], ["O", 0.987, 0.4868, 0.6427], ["O", 0.2877, 0.1258, 0.7401], ["O", 0.5105, 0.1057, 0.9089], ["Ti", 0.1999, 0.0818, 0.8317], ["Ti", 0.3624, 0.9727, 0.8883], ["O", 0.8517, 0.7664, 0.8033], ["O", 0.2955, 0.651, 0.9624], ["O", 0.7381, 0.038, 0.7462], ["Ti", 0.649, 0.1669, 0.9417], ["O", 0.2291, 0.232, 0.9174], ["O", 0.3283, 0.1553, 0.9647], ["O", 0.171, 0.9448, 0.906], ["O", 0.8078, 0.3419, 0.916], ["O", 0.4919, 0.5091, 0.6428], ["O", 0.6892, 0.5372, 0.9163], ["Ti", 0.3352, 0.4815, 0.6638], ["O", 0.3297, 0.3387, 0.6885], ["O", 0.9925, 0.5274, 0.9634], ["Ga", 0.7714, 0.9466, 0.8915], ["Ti", 0.8624, 0.8316, 0.6707], ["Ti", 0.0414, 0.6549, 0.7214], ["O", 0.6804, 0.3256, 0.6447], ["O", 0.9931, 0.0072, 0.6439], ["O", 0.576, 0.3728, 0.764], ["O", 0.1587, 0.3311, 0.644], ["O", 0.1686, 0.3389, 0.9647], ["O", 0.7993, 0.1588, 0.9619], ["Ti", 0.2584, 0.405, 0.93], ["Ti", 0.5014, 0.1728, 0.6731], ["Ti", 0.8546, 0.3708, 0.6694], ["O", 0.7485, 0.9565, 0.7964], ["O", 0.9912, 0.6608, 0.9167], ["O", 0.0244, 0.0134, 0.9625], ["Ti", 0.814, 0.2046, 0.7237], ["O", 0.3653, 0.168, 0.8009], ["Ga", 0.1576, 0.6921, 0.943], ["O", 0.8534, 0.8409, 0.9054], ["O", 0.7132, 0.8736, 0.8526], ["O", 0.8677, 0.6216, 0.7487], ["O", 0.7972, 0.6384, 0.9646], ["O", 0.0139, 0.0793, 0.8062], ["O", 0.2432, 0.2709, 0.8423], ["O", 0.5621, 0.5241, 0.725], ["Ti", 0.9435, 0.3299, 0.8925], ["O", 0.8306, 0.0142, 0.6875], ["O", 0.9975, 0.8271, 0.6966], ["O", 0.4659, 0.8011, 0.8041], ["Ti", 0.7086, 0.4576, 0.7313], ["O", 0.6831, 0.8549, 0.6419], ["O", 0.2899, 0.778, 0.9108], ["O", 0.8647, 0.5034, 0.6982], ["O", 0.9017, 0.6571, 0.8612], ["O", 0.763, 0.3174, 0.7412], ["Ti", 0.4258, 0.7325, 0.8983], ["O", 0.4453, 0.8828, 0.8667], ["Ti", 0.9829, 0.806, 0.8884], ["O", 0.2029, 0.8367, 0.6425], ["Ti", 0.8777, 0.5145, 0.8364], ["Ti", 0.8255, 0.5156, 0.9351], ["O", 0.5174, 0.8536, 0.6905], ["O", 0.8439, 0.1761, 0.6426], ["O", 0.1361, 0.8353, 0.748], ["O", 0.0945, 0.1205, 0.6988], ["Ti", 0.153, 0.4316, 0.7627], ["Ti", 0.3011, 0.013, 0.7705], ["O", 0.5107, 0.026, 0.9646], ["O", 0.672, 0.33, 0.9637], ["O", 0.8397, 0.6938, 0.6434], ["O", 0.1522, 0.9209, 0.8003], ["Ti", 0.9067, 0.0651, 0.7705], ["O", 0.2856, 0.3958, 0.7476], ["O", 0.0178, 0.9452, 0.8537], ["O", 0.9895, 0.6082, 0.8038], ["O", 0.7069, 0.7384, 0.6935], ["O", 0.4757, 0.4862, 0.8118], ["O", 0.171, 0.8475, 0.964], ["O", 0.9653, 0.9591, 0.7503], ["O", 0.4412, 0.58, 0.9175], ["Ti", 0.5309, 0.3543, 0.8018], ["O", 0.9412, 0.4082, 0.8569], ["O", 0.3764, 0.1764, 0.644], ["O", 0.3995, 0.6212, 0.8591], ["O", 0.492, 0.4911, 0.9651], ["O", 0.3316, 0.6606, 0.6436], ["Ti", 0.3929, 0.336, 0.7241], ["O", 0.3687, 0.003, 0.6896], ["Ti", 0.6197, 0.6327, 0.9405], ["Ti", 0.5685, 0.9033, 0.7726], ["Ti", 0.8687, 0.9148, 0.8247], ["O", 0.6598, 0.7944, 0.9632], ["O", 0.4548, 0.9921, 0.7664], ["Ti", 0.0993, 0.9912, 0.7207], ["O", 0.1978, 0.4605, 0.8023], ["O", 0.8798, 0.1414, 0.8903], ["O", 0.5146, 0.0037, 0.6432], ["O", 0.5975, 0.8759, 0.9107], ["O", 0.5471, 0.3004, 0.7042], ["O", 0.1304, 0.4341, 0.9085], ["O", 0.5213, 0.7522, 0.7493], ["Ga", 0.0028, 0.1719, 0.669], ["Ti", 0.9893, 0.7486, 0.7819], ["O", 0.3115, 0.0489, 0.8566], ["Ti", 0.3171, 0.4581, 0.8309], ["Ti", 0.6674, 0.9849, 0.669], ["O", 0.3631, 0.584, 0.697], ["O", 0.6863, 0.1669, 0.6888]]}, "definitions": "The barrier for holes is the channel's valence edge less the insulator's, and that for electrons is the insulator's conduction edge less the channel's. By our own rule, the glass's valence edge passes over one filled level for every 20 anions, which in oxides usually puts it 0.2 to 0.7 eV under the highest, and with nitrogen can put it further. Its conduction edge passes over up to as many empty levels that are spread over fewer than ten atoms.", "run_times": ["r²SCAN and HSE06 on the channel's crystal (8 atoms): 8 s on 16 vCPUs (Intel Xeon).", "melt, quench and vibrations of the glass with PET-MAD, 6 runs (106 atoms): 951 to 2,328 s each on 4 vCPUs (AMD EPYC, Intel Xeon).", "r²SCAN relaxation of the glass in the DFT code, 6 runs (106 atoms): 289 to 1,192 s each on 16 vCPUs (AMD EPYC, Intel Xeon).", "levels of the glass in the DFT code, once with HSE06 and twice with dielectric-dependent PBE0, 6 runs (106 atoms): 273 to 682 s each on 16 vCPUs (AMD EPYC, Intel Xeon).", "melt and quench of the insulator on the channel with PET-MAD, 10 runs (283 atoms): 1,093 to 3,606 s each on 16 vCPUs (AMD EPYC).", "r²SCAN relaxation of the stack in the DFT code, 10 runs (379 atoms): 223 to 860 s each on 16 vCPUs (Intel Xeon)."]}